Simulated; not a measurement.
{"material": "amorphous Ge₁₆Se₇₅Te₉", "nominal_atomic_percent": {"Ge": 16.0, "Se": 75.0, "Te": 9.0}, "how_its_cells_were_made": "A learned potential (a NEP) cooled 6 melts of about 100 atoms (starting temperature 1200 K) at 0.7 K/ps, under 0.3 GPa, and another, PET-MAD, annealed them. VASP, in r²SCAN+rVV10 without spin, then relaxed each glass's atoms and volume at 0 K. The melts were cooled under a load, which was chosen to bring six trial glasses near their measured densities. So fast a quench leaves more disorder than a real glass has, and the composition may really crystallise or unmix.", "cell": "Number 3 of 6. One cell's values scatter about the glass's.", "atoms_in_the_cell": {"Ge": 16, "Se": 75, "Te": 9}, "structure": {"method": "A learned potential's quench, last relaxed in r²SCAN+rVV10 by our DFT code.", "cubic_cell_side_angstrom": 14.536, "positions_angstrom": {"Ge": [[12.35, 12.38, 14.35], [1.45, 11.83, 8.31], [6.09, 6.06, 1.48], [5.94, 4.05, 9.43], [0.23, 3.06, 2.59], [0.24, 8.46, 6.26], [13.25, 3.3, 5.62], [4.07, 1.5, 11.97], [3.07, 1.57, 1.2], [10.09, 6.33, 9.95], [13.06, 5.74, 7.9], [12.04, 4.66, 0.71], [9.02, 5.14, 1.13], [4.21, 8.01, 13.59], [6.41, 8.69, 4.03], [4.28, 13.36, 9.48]], "Se": [[14.13, 9.67, 13.14], [3.07, 9.63, 2.51], [11.57, 4.04, 7.1], [6.0, 6.04, 10.75], [1.77, 11.57, 5.97], [1.01, 14.08, 8.99], [13.44, 10.46, 0.71], [11.9, 13.78, 1.7], [0.69, 2.9, 12.5], [7.26, 11.65, 8.01], [2.36, 3.75, 1.85], [4.52, 5.75, 14.26], [4.82, 2.07, 14.17], [12.61, 1.27, 4.61], [0.85, 6.06, 14.33], [5.15, 6.72, 3.54], [11.77, 9.25, 3.93], [14.24, 10.59, 5.33], [10.19, 4.33, 13.75], [0.92, 8.56, 8.55], [6.56, 13.73, 8.82], [1.05, 11.41, 12.56], [0.81, 2.96, 6.71], [8.42, 7.67, 4.76], [6.3, 8.86, 12.77], [0.5, 4.48, 8.51], [9.86, 9.22, 7.89], [10.57, 12.26, 7.8], [4.32, 4.19, 7.68], [5.43, 7.44, 8.95], [10.79, 5.13, 2.68], [10.27, 11.81, 13.37], [6.37, 11.7, 5.8], [5.92, 12.27, 2.67], [11.79, 1.24, 12.17], [3.58, 11.12, 9.19], [12.14, 0.83, 8.26], [7.01, 10.21, 2.26], [9.42, 4.07, 10.25], [7.37, 0.53, 4.67], [5.49, 10.99, 12.15], [3.05, 0.22, 8.01], [4.45, 2.66, 4.3], [1.53, 6.05, 12.1], [2.67, 9.38, 0.2], [12.76, 7.23, 6.05], [13.16, 3.07, 11.46], [12.44, 6.6, 10.03], [10.16, 13.01, 5.6], [9.63, 13.23, 2.0], [14.2, 10.49, 9.13], [8.07, 3.78, 8.34], [13.17, 6.72, 0.2], [13.31, 2.66, 0.72], [9.87, 9.56, 5.14], [6.05, 2.02, 10.73], [3.59, 0.58, 3.32], [6.91, 12.17, 13.67], [2.37, 2.67, 10.79], [5.65, 1.56, 5.96], [0.37, 1.07, 3.92], [4.45, 12.46, 0.82], [1.48, 0.1, 0.26], [12.8, 13.06, 7.95], [2.67, 8.12, 11.75], [8.85, 0.8, 13.43], [5.03, 9.77, 5.64], [3.7, 13.68, 11.79], [9.56, 7.6, 11.9], [8.96, 7.04, 8.0], [13.85, 4.84, 3.85], [7.99, 7.27, 0.77], [2.11, 7.31, 5.32], [7.11, 3.94, 1.87], [7.2, 14.1, 12.3]], "Te": [[9.48, 0.87, 6.1], [9.03, 9.74, 10.64], [8.32, 0.82, 1.37], [10.4, 0.67, 10.04], [3.16, 6.3, 8.6], [13.8, 13.25, 12.26], [1.37, 7.73, 2.95], [2.04, 12.64, 1.84], [11.34, 11.26, 11.09]]}}, "density": {"method": "The volume that VASP's r²SCAN+rVV10 gave after the learned potential's quench.", "known_error": "It was about 4% under the measured density in 32 chalcogenide glasses and films.", "g_per_cm3": 4.45}, "thermal_conductivity": {"method": "Calculated by the harmonic theory of Allen and Feldman, in r²SCAN+rVV10 without spin, by our plane-wave PAW DFT code. That relaxed the cell's atoms again at its volume, to 0.003 eV/Å, and found its force constants by perturbation theory, at 300 eV and Γ. They were interpolated to 4×4×4 wavevectors, with the long-ranged forces of the Born charges. A mode's diffusivity sums its couplings to the others by the heat flux, and we gave that sum's delta function a Gaussian's standard deviation of 0.35 meV, which is four spacings of the lower half of the modes. The modes have Bose–Einstein statistics, and the structure is frozen at every temperature. Anharmonicity, the long free paths of sound waves, any electrons' heat and a film's interfaces are left out.", "known_error": "It usually reads low, and it failed its check on changes. For about 35 chalcogenide glasses and films at room temperature, it gave a median of about 0.75 of the measured value, and 0.6 to 1.15 for eight in ten. Most bulk selenides read about 0.7, as did Ge₂Sb₂Te₅, the best-measured film, while one laboratory's films and two Te-rich glasses mostly read high. It followed the changes among bulk Ge–Ga–Se glasses, but among like tellurides it did worse than assuming none. Other temperatures are unchecked, and many such glasses soften or crystallise below 600 K.", "at_300_k_w_per_m_k": 0.143, "along_x_y_and_z_at_300_k_w_per_m_k": [0.171, 0.136, 0.121], "by_temperature_w_per_m_k": {"100 K": 0.131, "150 K": 0.138, "200 K": 0.14, "250 K": 0.142, "300 K": 0.143, "400 K": 0.144, "500 K": 0.144, "600 K": 0.144}}, "dielectric_response": {"method": "Perturbation theory in r²SCAN+rVV10 by our DFT code, on one shifted k-point, with the ions' part from the harmonic modes at Γ. One soft mode can dominate that part in a cell.", "known_error": "These weren't checked against measurements, and defect levels in a quenched cell's gap can inflate them. In 99 chalcogenide cells the electronic constant was a median 6% above that of a method in VASP, and the static one 9%.", "electronic_dielectric_constant": 8.03, "static_dielectric_constant": 11.9, "mean_born_charges_e": {"Ge": 2.45, "Se": -0.59, "Te": 0.53}}, "run_times": ["r²SCAN+rVV10 relaxation, perturbation theory with a field and Allen–Feldman sums in our DFT code (100 atoms): 1,012 s on 16 vCPUs (AMD EPYC)."]}